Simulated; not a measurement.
{"formula": "CsSeCN", "space_group": "Pnma", "property": "electronic permittivity and Born charges", "method": {"name": "HSE06 perturbation theory, with the ions held, on the structure from r²SCAN+rVV10", "program": "dft", "known_error": "In our tests of HSE06 on 19 crystals without moments, the electronic permittivity was typically 2% from the measured one, and at worst 35% too low."}, "notes": ["The indices and the reflectance, at normal incidence, hold well below the gap and above the vibrations, and the polarisability is by Clausius and Mossotti's relation. A single permittivity is a mean over directions, and the single index and the reflectance follow from the mean electronic permittivity. The principal indices are listed lowest first, and the birefringence is their spread.", "Tensors have x along a and y in the plane of a and b, and a Born tensor is that of the atom at its site's listed position, with a row for each direction of the field.", "The structure's stability wasn't tested in HSE06.", "The remaining notes are on the crystal's structure and ground state.", "The gap in r²SCAN+rVV10 is typically 20 to 30% too narrow, by our tests."], "structure": {"cell": {"a": 8.086, "b": 6.3, "c": 8.483}, "sites": [["Cs", "4c", 0.1803, 0.25, 0.1147], ["C", "4c", 0.1828, 0.25, 0.5564], ["N", "4c", 0.2968, 0.25, 0.4703], ["Se", "4c", 0.0156, 0.25, 0.6939]], "relaxed_in": "r²SCAN+rVV10", "starting_structure": "a calculated one from the Open Quantum Materials Database"}, "values": {"electronic_permittivity": 2.9, "refractive_index": 1.7, "principal_refractive_indices": [1.614, 1.718, 1.775], "birefringence": 0.161, "reflectance_below_the_gap": 0.068, "electronic_polarisability_Å3_per_formula_unit": 10.0, "electronic_permittivity_tensor": [[3.15, 0, 0], [0, 2.61, 0], [0, 0, 2.95]], "born_charges_e": [{"site": "Cs", "mean": 1.36, "tensor": [[1.33, 0, -0.22], [0, 1.38, 0], [0.09, 0, 1.38]]}, {"site": "C", "mean": 0.59, "tensor": [[1.22, 0, -1.11], [0, -0.21, 0], [-1.12, 0, 0.75]]}, {"site": "N", "mean": -1.22, "tensor": [[-1.69, 0, 0.69], [0, -0.66, 0], [0.74, 0, -1.31]]}, {"site": "Se", "mean": -0.73, "tensor": [[-0.86, 0, 0.21], [0, -0.51, 0], [0.23, 0, -0.82]]}]}, "ground_state": {"method": "r²SCAN+rVV10", "program": "dft", "energy_above_hull_meV_per_atom": 125, "magnetic_order": "none"}, "run_times": {"this_property": ["HSE06 single point (16 atoms, 8 k-points): 12 s on 16 vCPUs (AMD EPYC).", "HSE06 DFPT permittivity and Born charges with their ground state (16 atoms, 8 k-points): 5.8 min on 16 vCPUs (AMD EPYC).", "Together these used 96 vCPU-minutes."]}}